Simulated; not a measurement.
{"formula": "HfSiO4", "space_group": "I4_1/amd", "property": "point defect", "of": {"defect": "Hf on Si's site"}, "method": {"name": "r²SCAN supercell at one k-point, searched from several starting structures in PBEsol, corrected for its size, and set against HSE06's band edges", "program": "VASP 6.6.1, with our DFT code for the band edges and the permittivity, and pydefect 0.10.1 for the correction", "known_error": "This sort of defect wasn't checked systematically, but donors' levels deeper than 0.1 eV were 0.4 eV from measured ones on average, and anion vacancies' 0.6 eV; formation energies were 0.5 eV off for Schottky and Frenkel pairs, nearly all in halides, and a like calculation of neutral oxygen vacancies was 0.8 eV off."}, "notes": ["Each charge's spin was chosen in PBEsol, at a k-point that splits degenerate levels, so a higher one may be the true one. An electron that might trap itself beside it wasn't sought. Only the nearest neighbours are listed, so longer bonds may be left out.", "The remaining notes are on the crystal's structure and ground state.", "The gap in r²SCAN is typically 20 to 30% too narrow, by our tests."], "caution": "Some of these results are doubtful; see the notes after them.", "structure": {"origin_choice": 2, "cell": {"a": 6.582, "c": 5.971}, "sites": [["Hf", "4a", 0, 0.75, 0.125], ["Si", "4b", 0, 0.25, 0.375], ["O", "16h", 0, 0.0654, 0.1949]], "relaxed_in": "r²SCAN", "starting_structure": "a measured one from the Crystallography Open Database"}, "values": {"stable_charges": null, "transition_levels": null}, "ground_state": {"method": "r²SCAN", "program": "our DFT code", "energy_above_hull_meV_per_atom": 0, "magnetic_order": "none"}, "notes_on_the_results": {"notes": ["Charges from +4 to −4 were calculated, in a supercell of 96 atoms whose images lie 11.1 Å apart. There, at one mean-value k-point, away from Γ, VASP relaxed 35 defect structures with PBEsol, and then, with r²SCAN, the best at each charge that the defect held. A relaxation stops, often at its first step in the second functional, once it is predicted to gain under 4 meV more in the first or 8 meV in the second, and that gain is counted. One that runs out of steps may have up to 50 meV left. The size correction (after Kumagai and Oba) uses a static permittivity of 11.6.", "The band edges are HSE06's, by our DFT code, 7.2 eV apart. Aligned by the mean electrostatic potential, HSE06's valence-band top lies 0.81 eV below r²SCAN's, and its conduction-band bottom 0.50 eV above r²SCAN's, whose gap is 5.94 eV with the supercell's settings. These values leave out spin–orbit coupling, which hardly changes the ground state's gap. Unless it is said below, a deep level stays put while those edges move, so its depth changes by that edge's shift.", "The defect's levels aren't settled, since at a charge of +4 a run didn't finish or didn't settle.", "The study goes on without counting those runs of the defect, so none of the numbers below is settled. As the Fermi level rises through the gap, the defect's charge goes from +4 to +3, then 0, then −2, then −3, then −4. (+4/+3) lies 0.19 eV above the valence-band top and 7.05 eV below the conduction-band bottom. (+3/0) lies 0.66 eV above the valence-band top and 6.59 eV below the conduction-band bottom. It takes more than one electron at once (negative U), and there the charge +2 lies 0.63 eV higher and +1 lies 0.45 eV higher with its hole self-trapped (and its self-interaction taken out). (0/−2) lies 6.51 eV above the valence-band top and 0.74 eV below the conduction-band bottom. It takes more than one electron at once (negative U), and there the charge −1 lies 0.25 eV higher. (−2/−3) lies 7.06 eV above the valence-band top and 0.18 eV below the conduction-band bottom. (−3/−4) lies 7.13 eV above the valence-band top and 0.11 eV below the conduction-band bottom. But one of the defect's orbitals is on the border between those that move with their band edge and those that don't, which leaves its level (−2/−3) and its level (−3/−4) unsettled.", "At a charge of 0, it has 4 O at 1.88 Å, where Si had 4 O at 1.62 Å. At a charge of −2, it has 4 O at 1.90 to 2.02 Å, where Si had 4 O at 1.62 Å, and lies 0.4 Å off the site. At a charge of −3, with one unpaired electron and 71% of the atoms' spin on three Hf, it has 4 O at 1.93 to 2.07 Å, where Si had 4 O at 1.62 Å, and lies 0.5 Å off the site. At a charge of +3, with one unpaired electron and 86% of the atoms' spin on two O, it has 6 O at 1.91 to 2.28 Å, where Si had 4 O at 1.62 Å (of which 1 O is now 2.78 Å away), and lies 1.4 Å off the site, and one O atom has moved 1.3 Å towards the defect's site. At a charge of +4, with two unpaired electrons and 83% of the atoms' spin on two O, it has 5 O at 1.90 to 2.16 Å, where Si had 4 O at 1.62 Å (of which 2 O are now 2.73 to 3.03 Å away), and lies 1.7 Å off the site, and one O atom has moved 1.4 Å off its site.", "Formation energy, not settled: 2.69 eV with the Fermi level in mid-gap (0.52 eV at the valence-band top and 0.92 eV at the conduction-band bottom), under the conditions of growth that favour the defect most, with chemical potentials, counted from the elements at 0 K, of −9.21 eV for Hf and −7.10 eV for Si, in equilibrium with solid HfO₂ from the Materials Project. Under the conditions that favour it least, it costs 0.47 eV more.", "At a charge of −2 the defect can capture a hole from the valence-band top, which frees 6.26 eV. Its luminescence isn't settled, since its levels aren't, so these numbers are only for information. The atoms then move, by 6.1 amu^½ Å in mass-weighted distance, and give 1.68 eV to phonons, so the emission peaks at 4.58 eV. Of that relaxation, 0.29 eV is the correction for the cell's size, mostly for the ions' polarisation beyond it. The motion and its forces are only those within the cell. By the forces that set off that motion, the phonons' mean energy is 64 meV, and so the Huang–Rhys factor is 26. That makes the band 0.77 eV wide at half its height in the cold, and 0.84 eV at 300 K. The two states' parabolas cross 3.1 eV up, which is the classical barrier to capture without light. Any error in HSE06's gap passes into these energies. This capture is at the level (−1/−2), 6.26 eV above the valence-band top and 0.99 eV below the conduction-band bottom. That isn't among the levels above, since the state at a charge of −1 misses being stable by 0.25 eV where it comes nearest. In that state, with one unpaired electron and 42% of the atoms' spin on one Hf, it has 4 O at 1.88 to 1.98 Å, where Si had 4 O at 1.62 Å.", "At a charge of +4 at least one starting structure didn't settle, or rearranged the whole cell, and is left out. Where Hf has a partly filled d or f shell, its levels are less sure, since r²SCAN misplaces such a shell. That near the valence-band top, and at so high a charge, (+4/+3) may not lie in the gap at all, given the error of the correction for the cell's size. That near the conduction-band bottom, and at so high a charge, (−2/−3) and (−3/−4) may not lie in the gap at all, given the error of the correction for the cell's size."]}, "run_times": {"this_property": ["Our DFT code, r²SCAN single point (12 atoms, 4×4×4 k-mesh): 4 s on 4 vCPUs (AMD EPYC 9R45).", "Our DFT code, HSE06 single point with band energies (12 atoms, 45 k-points, bands at 6 k-points): 41 s on 16 vCPUs (AMD EPYC).", "Our DFT code, r²SCAN single point with band energies (12 atoms, 192 k-points, bands at 4 k-points): 10 s on 4 vCPUs (AMD EPYC).", "Our DFT code, r²SCAN DFPT Γ-point phonons, permittivity and Born charges with their ground state (12 atoms, 4×4×4 k-mesh, further k-points of its own for the field's response): 31 s on 4 vCPUs (AMD EPYC 9R45).", "pydefect, finite-size charge corrections, 44 runs: 1 to 3 s each on 4 vCPUs, summing to 1.8 min.", "Its runs, timed or not, include those on the perfect crystal, and any on an element, but not those behind its hull of competing phases."]}}